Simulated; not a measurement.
{"formula": "La2AlCrS6", "space_group": "P2_1/c", "property": "orbital make-up of the electronic states", "method": {"name": "r²SCAN, with Löwdin's projections of the states", "program": "our DFT code", "known_error": "In our tests on 61 crystals, our DFT code and VASP agreed within 0.05 eV on a centre and 1 point on a share nine times in ten, but another choice of orbitals often changes a share by 10 to 60% of itself, and typically moves a centre by 0.1 eV, or by 0.3 for an early metal's d and 0.7 for a metal's p."}, "notes": ["Our DFT code projects the states on free atoms' orbitals, made orthogonal by Löwdin's method, and our own script averages over energy, so counts and shares are approximate.", "A shell's centre is the mean energy of the middle 80% of its filled states, over all its element's atoms, and its marks are the means around their 10% and 90% points. Its count includes its share of the bonds, so a formally empty shell has one too.", "The shares of the highest filled and the lowest empty state are means over any states that are degenerate with them. Those within 0.3 eV can differ, since a flatter band nearby can outweigh that state.", "The rest of the states lies in shells that aren't named, such as most elements' outer s, or in no orbital, as between the atoms. Most metals' empty p shells aren't projected on, so their neighbours' counts and shares take in part of that weight.", "The d shell of La is wide enough to take in part of the neighbours' states, so its weight in the filled states can be too high.", "The f shell of La is empty in the free atom, so its count is mixed in from other states, and its weight in the filled states depends much on the projection.", "The remaining notes are on the crystal's structure and ground state.", "r²SCAN can choose the wrong magnetic order, or give one to a crystal that really has none."], "caution": "The crystal's structure or ground state is in some doubt; see the notes after the results.", "structure": {"cell": {"a": 6.442, "b": 6.902, "c": 11.28, "beta": 124.65}, "sites": [["La", "4e", 0.2783, 0.0907, 0.749], ["Al", "2a", 0, 0, 0], ["Cr", "2d", 0.5, 0, 0.5], ["S", "4e", 0.1532, 0.0107, 0.2489], ["S", "4e", 0.2369, 0.6937, 0.046], ["S", "4e", 0.3563, 0.1927, 0.046]], "relaxed_in": "r²SCAN", "starting_structure": "a calculated one from the Alexandria database"}, "values": {"filled_shells": {"La 5d": {"electrons_per_atom": 1.7, "centre_eV": null, "lower_mark_eV": null, "upper_mark_eV": -1.0}, "La 4f": {"electrons_per_atom": 0.2, "centre_eV": -1.55, "lower_mark_eV": -4.7, "upper_mark_eV": -0.4}, "Al 3p": {"electrons_per_atom": 1.7, "centre_eV": null, "lower_mark_eV": null, "upper_mark_eV": -2.4}, "Cr 3d": {"electrons_per_atom": 4.7, "centre_eV": -2.11, "lower_mark_eV": -4.7, "upper_mark_eV": -0.5}, "S 3p": {"electrons_per_atom": 4.7, "centre_eV": -2.27, "lower_mark_eV": -4.6, "upper_mark_eV": -0.6}}, "shares_within_0.3_eV_of_the_valence_band_top_percent": {"S 3p": 76, "Cr 3d": 17, "La 5d": 3, "La 4f": 2, "the rest": 3}, "shares_within_0.3_eV_of_the_conduction_band_bottom_percent": {"Cr 3d": 49, "S 3p": 24, "La 5d": 6, "La 4f": 2, "Al 3p": 1, "the rest": 17}, "shares_of_the_highest_filled_state_percent": {"S 3p": 96, "Al 3p": 1, "La 5d": 1, "the rest": 2}, "shares_of_the_lowest_empty_state_percent": {"Cr 3d": 50, "S 3p": 18, "La 5d": 9, "La 4f": 1, "the rest": 22}, "other_spins_edge_below_the_valence_band_top_eV": 0.01, "other_spins_edge_above_the_conduction_band_bottom_eV": 0.7, "top_and_bottom_have_opposite_spins": false}, "ground_state": {"method": "r²SCAN", "program": "our DFT code", "energy_above_hull_meV_per_atom": 51, "magnetic_order": "ferromagnetic"}, "notes_on_the_results": {"notes": ["Part of La 5d lies far down, among the s bands, which pull its lower mark down to −12.0 eV, and can pull its centre too, which comes out at −3.68 eV, so neither is given as a value.", "Part of Al 3p lies far down, among the s bands, which pull its lower mark down to −13.2 eV, and can pull its centre too, which comes out at −7.24 eV, so neither is given as a value.", "Energies are from the valence-band top, and states are counted down to −12 eV, or −17 for La 5d, Al 3p, Cr 3d and S 3p. A shell may have gaps between its marks, so its centre is a mean and needn't be a level. Weight in a distant band can pull a mark far out, and the centre too.", "The remaining notes are on the crystal's structure and ground state.", "Without a U, the gap in r²SCAN of a compound with moments on an open d shell can be several times too narrow."]}, "run_times": {"this_property": ["Our DFT code, r²SCAN single point with density of states (20 atoms, 48 k-points, 432-point k-mesh for the density of states, spin-polarised): 1.7 min on 16 vCPUs (AMD EPYC)."]}}